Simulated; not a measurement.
{"formula": "SrCu2O4", "space_group": "I4_1/a", "property": "dielectric response", "method": {"name": "r²SCAN perturbation theory, at 0 K", "program": "dft", "known_error": "In our tests against measurements, in r²SCAN, electronic permittivities over 5, in transition metals' compounds, were typically 16% too high (12 crystals), and static ones under 20 in those compounds were 13% off (10, mostly measured at room temperature)."}, "notes": ["In our tests on crystals that have gaps under 1.5 eV and no Pb or Bi, the electronic permittivity was up to 40% off.", "Our six compounds of Cu had electronic permittivities 15 to 38% too high.", "The indices and the reflectance, at normal incidence, hold well below the gap and above the vibrations, and the polarisability is by Clausius and Mossotti's relation. A single permittivity is a mean over directions, and the single index and the reflectance follow from the mean electronic permittivity. The principal indices are listed lowest first, and the birefringence is their spread.", "Tensors have x along a and y in the plane of a and b, and a Born tensor is that of the atom at its site's listed position, with a row for each direction of the field.", "The listed frequencies are harmonic, at Γ and transverse, with each degenerate set given once. Stability away from Γ wasn't calculated.", "The remaining notes are on the crystal's structure and ground state.", "In our tests on oxides and fluorides of Cu or Ag that is beyond divalent, the gap in r²SCAN was typically 45 to 65% narrower than HSE06's, which may itself be too wide."], "values": {"static_permittivity": 11.3, "electronic_permittivity": 7.87, "ionic_permittivity": 3.42, "refractive_index": 2.81, "principal_refractive_indices": [2.52, 2.52, 3.305], "birefringence": 0.785, "reflectance_below_the_gap": 0.225, "electronic_polarisability_Å3_per_formula_unit": 13.9, "static_permittivity_tensor": [[9.59, 0, 0], [0, 9.59, 0], [0, 0, 14.7]], "electronic_permittivity_tensor": [[6.35, 0, 0], [0, 6.35, 0], [0, 0, 10.9]], "born_charges_e": [{"site": "Sr", "mean": 2.55, "tensor": [[2.58, -0.04, 0], [0.04, 2.58, 0], [0, 0, 2.5]]}, {"site": "Cu", "mean": 1.69, "tensor": [[2.21, 0.57, -0.25], [0.72, 0.78, 0.61], [1.07, 0.26, 2.08]]}, {"site": "O", "mean": -1.48, "tensor": [[-1.28, 0.41, 0.31], [0.31, -1.51, -0.53], [0.39, -0.68, -1.66]]}], "infrared_active_frequencies_cm-1": [143, 155, 188, 192, 202, 284, 347, 389, 568, 595, 641, 655], "permittivity_that_each_adds": [0.59, 1.1, 0.08, 0.0, 0.02, 0.24, 0.2, 0.15, 0.31, 0.02, 0.41, 0.29], "other_optical_frequencies_cm-1": [154, 165, 165, 194, 224, 277, 306, 364, 388, 453, 463, 512, 556, 564, 597, 641, 678], "highest_polar_longitudinal_frequency_cm-1": 682}, "structure": {"origin_choice": 2, "cell": {"a": 5.954, "c": 9.463}, "sites": [["Sr", "4a", 0, 0.25, 0.125], ["Cu", "8d", 0, 0, 0.5], ["O", "16f", 0.1425, 0.0103, 0.3282]], "relaxed_in": "r²SCAN", "starting_structure": "a calculated one, made by putting other elements into a structure from the Materials Project or the Crystallography Open Database and relaxing it with the learned potential PET-OMat"}, "ground_state": {"method": "r²SCAN", "program": "dft", "energy_above_hull_meV_per_atom": 0, "magnetic_order": "none"}, "notes_on_the_results": {"notes": ["Of the 3.42 that the ions add to the mean permittivity, 1.10 comes from the vibration at 155 cm⁻¹ (kinetic energy 63% Sr and 32% Cu), 0.59 from that at 143 cm⁻¹ (49% Cu, 39% Sr and 12% O) and 0.41 from that at 641 cm⁻¹ (75% O and 25% Cu). The polar vibrations' mean frequency, weighted by what each adds and taken over inverse squares, is 199 cm⁻¹.", "The lowest optical vibration's kinetic energy is 49% Cu, 39% Sr and 12% O, and the highest one's 85% O and 15% Cu.", "The structure's symmetry forbids piezoelectricity."]}, "run_times": {"this_property": ["r²SCAN DFPT Γ-point phonons, permittivity and Born charges with their ground state (14 atoms, 128 k-points, 128-point k-mesh for the field's response in a reduced basis): 11 min on 16 vCPUs (Intel Xeon)."]}}